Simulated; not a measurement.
{"formula": "Ba4Pd3", "space_group": "I-43d", "property": "Bader charges", "method": {"name": "r²SCAN, with Bader's analysis of the density", "program": "our DFT code", "known_error": "In our tests on over 100 crystals, our DFT code's and VASP's mean charges of an element differed by 0.01 e in the median, and by about 0.3 e at most, in perchlorates, where our DFT code's match a calculation with all the electrons."}, "notes": ["A Bader charge is not an oxidation state: in a salt it's usually smaller, and in an alloy it also counts how the atoms share the space.", "Our own script averages the atoms' charges, and gives any maximum of the density on a bond between two like atoms of a non-metal or metalloid to those atoms.", "Electrons between the atoms, as in an electride, count as an atom's unless the density has a maximum there."], "values": {"mean_charges_e": {"Ba": 1.11, "Pd": -1.48}, "mean_basin_volumes_Å3": {"Ba": 30.0, "Pd": 38.8}}, "structure": {"cell": {"a": 9.816}, "sites": [["Ba", "16c", 0.0613, 0.0613, 0.0613], ["Pd", "12a", 0.375, 0, 0.25]], "relaxed_in": "r²SCAN", "starting_structure": "a calculated one from the Open Quantum Materials Database"}, "ground_state": {"method": "r²SCAN", "program": "our DFT code", "energy_above_hull_meV_per_atom": 19, "magnetic_order": "none"}, "run_times": {"this_property": ["Our DFT code, r²SCAN single point with Bader charges (14 atoms, 6×6×6 k-mesh): 35 s on 4 vCPUs (AMD EPYC)."]}}